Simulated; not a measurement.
{"formula": "Pb2HfTiO6", "space_group": "I4mm", "property": "effective masses", "method": {"name": "r²SCAN without spin–orbit coupling or phonons, as the bare bands' conductivity masses, averaged over each edge's carriers at 300 K", "program": "The DFT code and BoltzTraP2 26.3.1", "known_error": "Without spin–orbit coupling, masses in compounds of Tl, Pb, Bi, Po or At can be far off, and in our tests on two lead chalcogenides were about four times the measured ones or more."}, "notes": ["A carrier's mass is the harmonic mean over directions.", "The distance to the next band is the least at one k-point, among the states within 0.1 eV of the edge.", "Spin–orbit coupling on its heavy atoms can change the masses markedly.", "Coordinates of k are in the reciprocal axes of the conventional cell.", "The remaining notes are on the crystal's structure and ground state.", "The gap in r²SCAN is typically 20 to 30% too narrow, by our tests."], "caution": "Some of these results are doubtful; see the notes after them.", "structure": {"cell": {"a": 5.671, "c": 8.318}, "sites": [["Pb", "4b", 0, 0.5, 0], ["Hf", "2a", 0, 0, 0.2241], ["Ti", "2a", 0, 0, 0.7225], ["O", "2a", 0, 0, 0.4571], ["O", "2a", 0, 0, 0.9414], ["O", "8c", 0.2438, 0.2438, 0.6885]], "relaxed_in": "r²SCAN", "starting_structure": "a calculated one from the Materials Project"}, "values": {"electron_mass_mₑ": 1.1, "electron_masses_by_direction_mₑ": {"in the ab plane": 0.73, "along c": 36}, "electron_density_of_states_mass_mₑ": 2.4, "effective_density_of_conduction_states_at_300_K_per_cm3": 9.1e+19, "conduction_bottom_at": "Γ", "distance_to_the_next_conduction_band_eV": 0.17, "hole_mass_mₑ": 0.58, "hole_masses_by_direction_mₑ": {"in the ab plane": 0.47, "along c": 1.1}, "hole_density_of_states_mass_mₑ": 1.0, "effective_density_of_valence_states_at_300_K_per_cm3": 2.5e+19, "valence_top_at": "zone-boundary point k = (0.5, 0.5, 0)", "distance_to_the_next_valence_band_eV": 0.45}, "ground_state": {"method": "r²SCAN", "program": "dft", "energy_above_hull_meV_per_atom": 26, "magnetic_order": "none"}, "notes_on_the_results": {"notes": ["HSE06 puts the conduction bottom at zone-boundary point k = (0, 0, 1), so the electrons' masses may differ from these.", "With spin–orbit coupling the conduction bottom is at a point near k = (0.02, 0.01, 1), so the electrons' masses may differ from these."]}, "run_times": {"this_property": ["r²SCAN single point with band energies, 2 runs (10 atoms, 75 k-points): 6 s (bands at 48 k-points) and 7 s (bands at 62 k-points) on 4 vCPUs (AMD EPYC).", "r²SCAN single point with band energies, 4 runs (10 atoms, 75 k-points): from 9 s (bands at 244 k-points) to 22 s (bands at 199 k-points) on 16 vCPUs, summing to 60 s.", "BoltzTraP2, band interpolation and Boltzmann transport (10 atoms, 4 bands, 513 irreducible k-points): 18 s on 4 vCPUs (Intel Xeon).", "Together these used 18 vCPU-minutes."]}}